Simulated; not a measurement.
{"formula": "C15H11NO2", "space_group": "P2_1", "property": "orbital make-up of the electronic states", "method": {"name": "r²SCAN+rVV10, with Löwdin's projections of the states", "program": "our DFT code", "known_error": "In our tests on 61 crystals, our DFT code and VASP agreed within 0.05 eV on a centre and 1 point on a share nine times in ten, but another choice of orbitals often changes a share by 10 to 60% of itself, and typically moves a centre by 0.1 eV, or by 0.3 for an early metal's d and 0.7 for a metal's p."}, "notes": ["Our DFT code projects the states on free atoms' orbitals, made orthogonal by Löwdin's method, and our own script averages over energy, so counts and shares are approximate.", "A shell's centre is the mean energy of the middle 80% of its filled states, over all its element's atoms, and its marks are the means around their 10% and 90% points. Its count includes its share of the bonds, so a formally empty shell has one too.", "Energies are from the valence-band top, and states are counted down to −12 eV. A shell may have gaps between its marks, so its centre is a mean and needn't be a level. Weight in a distant band can pull a mark far out, and the centre too.", "The shares of the highest filled and the lowest empty state are means over any states that are degenerate with them. Those within 0.3 eV can differ, since a flatter band nearby can outweigh that state.", "The rest of the states lies in shells that aren't named, such as most elements' outer s, or in no orbital, as between the atoms."], "caution": "Some of these results are doubtful; see the notes after them.", "structure": {"cell": {"a": 6.464, "b": 4.823, "c": 17.739, "beta": 97.37}, "sites": [["C", "2a", 0.033, 0.0023, 0.0896], ["C", "2a", 0.0404, 0.678, 0.3814], ["C", "2a", 0.0683, 0.1366, 0.8336], ["C", "2a", 0.0842, 0.821, 0.1507], ["C", "2a", 0.0921, 0.8803, 0.4363], ["C", "2a", 0.1292, 0.3703, 0.2758], ["C", "2a", 0.1617, 0.5, 0.9547], ["C", "2a", 0.185, 0.5945, 0.334], ["C", "2a", 0.2408, 0.7914, 0.7797], ["C", "2a", 0.2656, 0.1339, 0.8777], ["C", "2a", 0.2892, 1.002, 0.4444], ["C", "2a", 0.314, 0.3142, 0.9382], ["C", "2a", 0.3811, 0.7189, 0.3419], ["C", "2a", 0.3881, 0.9206, 0.8469], ["C", "2a", 0.4333, 0.9224, 0.3966], ["H", "2a", -0.0213, 0.9443, 0.4729], ["H", "2a", 0.1136, 0.0838, 0.6248], ["H", "2a", 0.0938, 0.177, 0.3036], ["H", "2a", 0.1492, 0.1503, 0.0768], ["H", "2a", 0.1916, 0.6409, 1.0023], ["H", "2a", 0.2368, 0.8295, 0.1838], ["H", "2a", 0.2581, 0.331, 0.243], ["H", "2a", 0.3297, 0.1612, 0.4868], ["H", "2a", 0.4666, 0.3084, 0.9717], ["H", "2a", 0.415, 0.5216, 0.5992], ["H", "2a", 0.4936, 0.6599, 0.3043], ["O", "2a", 0.2823, 0.6023, 0.7392], ["O", "2a", 0.4332, 0.3469, 0.1346], ["N", "2a", 0.0569, 0.9349, 0.7764]], "relaxed_in": "r²SCAN+rVV10", "starting_structure": "a measured one from the Crystallography Open Database"}, "values": {"filled_shells": {"C 2p": {"electrons_per_atom": 2.7, "centre_eV": -4.7, "lower_mark_eV": -9.2, "upper_mark_eV": -0.8}, "H 1s": {"electrons_per_atom": 0.7, "centre_eV": -5.49, "lower_mark_eV": -9.6, "upper_mark_eV": -2.7}, "O 2p": {"electrons_per_atom": 4.6, "centre_eV": -3.67, "lower_mark_eV": -6.8, "upper_mark_eV": -0.4}, "N 2p": {"electrons_per_atom": 3.3, "centre_eV": -5.47, "lower_mark_eV": -10.4, "upper_mark_eV": -0.1}}, "shares_within_0.3_eV_of_the_valence_band_top_percent": {"C 2p": 53, "O 2p": 27, "N 2p": 16, "H 1s": 1, "the rest": 3}, "shares_within_0.3_eV_of_the_conduction_band_bottom_percent": {"C 2p": 64, "O 2p": 31, "N 2p": 1, "the rest": 3}, "shares_of_the_highest_filled_state_percent": {"C 2p": 60, "N 2p": 25, "O 2p": 12, "H 1s": 2, "the rest": 1}, "shares_of_the_lowest_empty_state_percent": {"C 2p": 64, "O 2p": 31, "N 2p": 1, "the rest": 3}}, "ground_state": {"method": "r²SCAN+rVV10", "program": "our DFT code", "energy_above_hull_meV_per_atom": 210, "magnetic_order": "none"}, "notes_on_the_results": {"notes": ["What a shell has below the lowest energy that is counted, as in the 2s bands of N, O and F, is left out, so its count can be short. That limit may run through a band here, so the marks and centres of N 2p may depend on it.", "The remaining notes are on the crystal's structure and ground state.", "Its volume ends 5% smaller than in the measured structure from which it began. The calculation leaves out thermal and zero-point expansion.", "In our tests on crystals of molecules, so narrow a gap in r²SCAN+rVV10 was typically 25 to 40% narrower than HSE06's, which may itself be too narrow."]}, "run_times": {"this_property": ["Our DFT code, r²SCAN+rVV10 single point with density of states (58 atoms, 60 k-points, 432-point k-mesh for the density of states): 3.2 min on 16 vCPUs (AMD EPYC)."]}}